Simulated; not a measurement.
{"reaction": "Ir(acac)3 + HF → IrF(acac)2 + Hacac", "what": "Exchange of acac in tris(acetylacetonato)iridium with HF, in the gas", "ligands": {"acac": "acetylacetonato"}, "about": "Each species is calculated as one uncharged molecule in vacuum, in its lowest form found, whatever its form in a real solid, liquid or vapour. Molecules are chosen to fill series, and some have never been made.", "series": ["Exchange of acac in M(acac)3 with HF, in the gas", "Exchange of acac in Ir(acac)3 with a co-reactant, in the gas"], "method": {"program": "The DFT code, in Gaussian basis sets, with all electrons and scalar relativity (X2C).", "structures": "Shapes, conformers and spins were searched with the learned potential OrbMol-v2. The lowest few of each spin were then relaxed in PBE0-D3(BJ), which also gave the harmonic vibrations. That used x2c-TZVPPall on C and H, and the energies' basis on other atoms.", "energies": "Single points on those structures, each with a search for lower electronic states, in x2c-TZVPPall (quadruple zeta from K on) with added diffuse functions, and with no counterpoise correction. Open shells are unrestricted, and so is a singlet where that lowers it. Each species has the spin that is lowest in ωB97M-V, which is the main method. ωB97M(2) is a double hybrid. Its second-order term can fail badly for a partly filled d shell, above all in the first row.", "thermal_terms": "An ideal gas at 1 bar, of rigid rotors with PBE0-D3(BJ)'s unscaled harmonic vibrations. The entropy of modes under about 100 cm⁻¹ is damped by Grimme's formula. Only one conformer counts, so entropies and free energies of floppy molecules are rough. All the methods share these terms, and the spin–orbit shift.", "charges_and_bond_orders": "Intrinsic charges and spin populations come from the DFT code's own form of intrinsic atomic orbitals, and bond orders are Wiberg–Mayer indices in similar orbitals.", "spin_orbit_coupling": "Its shift is that of self-consistent two-component PBE0, in a triple-zeta basis with spin–orbit core potentials on heavy atoms. A light degenerate radical has its first-order lowering instead, and a free F, Cl or Br atom has its hydride's shift plus that lowering (an atom's from the DFT code's built-in PBE atom)."}, "check_against_measurements": "This reaction counts as unchecked, as the check had too few cases like it. On 30 measured exchange enthalpies (nearly all the mean, per ligand, of replacing all of a centre's halides, methyls or hydrides with HF or water), ωB97M-V is off by a mean of 5 kJ/mol (11%), and passes the marks that were set beforehand.", "check_of_the_search": "Of 139 random reactions that were searched again, with 2.5 times the effort and other random starts, 0 of 263 species and 2 of 32 saddles came out over 4 kJ/mol lower. The largest fall in a barrier was 41 kJ/mol (13%). The reaction enthalpies moved by a mean of 0.1 kJ/mol (0.04%). That leaves out 1 whose repeat hadn't ended.", "products_less_reactants": {"enthalpy_at_298_K_kJ_per_mol": {"ωB97M-V": 176.6, "PBE0-D3(BJ)": 174.0, "r²SCAN-D4": 171.8, "ωB97M(2)": 192.8}, "agreement": "The 4 values agree on its sign. They span 21 kJ/mol, or 12% of ωB97M-V's.", "its_parts_kJ_per_mol": {"ωB97M-V electronic energy": 182.7, "spin–orbit shift": -6.0, "PBE0-D3(BJ) zero-point energy": 3.4, "heating to 298 K": -3.5}, "PBE0-D3(BJ)_entropy_at_298_K_J_per_mol_K": 92, "ωB97M-V_Gibbs_energy_at_1_bar_kJ_per_mol": {"298 K": 149, "500 K": 129, "700 K": 110}, "D3(BJ)_dispersion's_part_of_PBE0's_value_kJ_per_mol": 17.4}, "barrier": {"path": "One step, in the reactant's spin, in which one molecule of the co-reactant binds to the centre, and passes a hydrogen to the leaving ligand's donor atom. No other mechanism was searched, and one may be faster. Any complex of the two reactants isn't calculated here. Where a Lewis acid meets a base such as NH3 or H2O, the barrier from their complex can be higher by 100 kJ/mol or more.", "search": "It's the lowest found in 32 tries with the learned potential OrbMol-v2, refined in PBE0-D3(BJ). Only the potential's own saddle, which lies close by, was followed downhill to both sides.", "check_against_measurements": "This kind of step is unchecked, as the check had no such case. A check on 9 measured activation energies (of β-hydride elimination from alkyls of B, Al and Ga, and of the decay of SiH4, Si2H6 and GeH4) missed its marks, as only 5 gave a saddle in PBE0. With ωB97M-V added for such saddles, 9 of the same cases give one, and ωB97M-V is off by a mean of 10 kJ/mol (6.3%), and most on Si2H6, whose saddle lies under its products. Its changes between like molecules are 83% off, and too few are clear for a verdict.", "notes": ["In enthalpy the saddle lies below the separate products, so parting those takes more than this barrier."], "from_the_separate_reactants_to_the_saddle_without_tunnelling": {"enthalpy_at_298_K_kJ_per_mol": {"ωB97M-V": 107.1, "PBE0-D3(BJ)": 112.9, "r²SCAN-D4": 103.6, "ωB97M(2)": 119.7}, "agreement": "The 4 values agree on its sign. They span 16 kJ/mol, or 15% of ωB97M-V's.", "its_parts_kJ_per_mol": {"ωB97M-V electronic energy": 112.8, "spin–orbit shift": -4.9, "PBE0-D3(BJ) zero-point energy": 3.5, "heating to 298 K": -4.3}, "PBE0-D3(BJ)_entropy_at_298_K_J_per_mol_K": -126, "ωB97M-V_Gibbs_energy_at_1_bar_kJ_per_mol": {"298 K": 145, "500 K": 172, "700 K": 199}, "D3(BJ)_dispersion's_part_of_PBE0's_value_kJ_per_mol": -9.9}, "saddle_in_PBE0-D3(BJ)": {"imaginary_wavenumber_cm⁻¹": 183, "breaking": [{"bond": "F–H", "length_Å": 0.988, "order": 0.53}, {"bond": "Ir–O", "length_Å": 2.753, "order": 0.07}], "forming": [{"bond": "O–H", "length_Å": 1.385, "order": 0.26}, {"bond": "Ir–F", "length_Å": 2.54, "order": 0.11}], "moving_hydrogen's_intrinsic_charge_e": 0.45, "centre's_intrinsic_charge_e": 1.31, "atoms_Å": "Ir 0.000 0.000 0.000; C 3.742 0.741 -2.765; C 2.487 1.162 -2.059; O 1.431 0.526 -2.293; C 2.504 2.263 -1.196; C 1.400 2.663 -0.444; C 1.408 4.022 0.194; O 0.341 2.002 -0.214; H 4.567 1.432 -2.600; H 4.028 -0.247 -2.396; H 3.548 0.644 -3.834; H 3.384 2.889 -1.172; H 2.292 4.600 -0.071; H 1.353 3.912 1.279; H 0.514 4.564 -0.120; C -0.807 1.199 3.921; C -0.026 0.719 2.738; O -0.750 0.569 1.697; C 1.339 0.489 2.854; C 2.196 0.011 1.854; C 3.648 -0.187 2.153; O 1.858 -0.272 0.671; H -0.179 1.314 4.801; H -1.275 2.155 3.680; H -1.609 0.491 4.138; H 1.778 0.681 3.821; H 3.938 -1.204 1.885; H 3.884 -0.004 3.199; H 4.230 0.493 1.527; C -1.536 -3.873 0.751; C -1.474 -2.450 0.290; O -0.361 -1.885 0.517; C -2.582 -1.883 -0.337; C -2.685 -0.589 -0.853; C -3.948 -0.167 -1.537; O -1.792 0.311 -0.815; H -0.830 -4.464 0.164; H -2.532 -4.297 0.643; H -1.222 -3.934 1.794; H -3.449 -2.517 -0.451; H -4.309 0.760 -1.091; H -3.728 0.042 -2.586; H -4.722 -0.929 -1.479; F 0.376 -1.511 -2.007; H 0.942 -0.770 -2.334"}}, "rates": {"method": "Transition-state theory for this one path, with no tunnelling or recrossing, for a free precursor molecule in 100 Pa of the co-reactant. It's capped where the step or its reverse would outrun the collisions of hard spheres 5 Å across. Where the two bind by over about 90 kJ/mol, most of the precursor can be held as their complex, and reacts more slowly than this. It's the forward rate alone, in the high-pressure limit, so a small molecule at a reactor's pressure can be far slower, and a surface far faster. The rates aren't checked against measurements, and an error of 10 kJ/mol changes one 8-fold at 300 °C. The methods share their entropies, whose error can be tenfold too, and isn't in the spread.", "200 °C": {"log10_of_the_rate_per_s": {"ωB97M-V": -8.5, "PBE0-D3(BJ)": -9.2, "r²SCAN-D4": -8.2, "ωB97M(2)": -9.9}, "spread_across_methods_in_powers_of_ten": 1.8, "in_ωB97M-V": {"set_by": "the saddle", "ΔH_kJ_per_mol": 106, "log10_of_the_prefactor_of_exp(−ΔH/RT)_per_s": 3.2}}, "300 °C": {"log10_of_the_rate_per_s": {"ωB97M-V": -6.5, "PBE0-D3(BJ)": -7.0, "r²SCAN-D4": -6.1, "ωB97M(2)": -7.6}, "spread_across_methods_in_powers_of_ten": 1.5, "in_ωB97M-V": {"set_by": "the saddle", "ΔH_kJ_per_mol": 106, "log10_of_the_prefactor_of_exp(−ΔH/RT)_per_s": 3.2}}, "400 °C": {"log10_of_the_rate_per_s": {"ωB97M-V": -5.0, "PBE0-D3(BJ)": -5.4, "r²SCAN-D4": -4.7, "ωB97M(2)": -6.0}, "spread_across_methods_in_powers_of_ten": 1.2, "in_ωB97M-V": {"set_by": "the saddle", "ΔH_kJ_per_mol": 106, "log10_of_the_prefactor_of_exp(−ΔH/RT)_per_s": 3.2}}}, "species": [{"species": "Ir(acac)3", "name": "tris(acetylacetonato)iridium", "formula": "C15H21IrO6", "spin": "singlet", "spins_tried": ["singlet", "triplet", "quintet"], "starts_relaxed": {"by the learned potential": 46, "by DFT, until clearly higher": 4}, "in_PBE0-D3(BJ)": {"bonds_to_the_centre": [{"ligand": "acac", "count": 3, "binds": "by 2 of its 2 possible donor atoms", "distances_Å": {"Ir–O": [2.001, 2.001]}, "sum_of_those_bonds'_orders": 0.88, "ligand's_intrinsic_charge_e": -0.42}], "angles_degrees": {"O–Ir–O": [88, 90, 95, 176]}, "centre's_charge_e": {"intrinsic": 1.28, "Bader": 1.66}, "dipole_moment_D": 0.01, "highest_filled_level_eV": -5.66, "orbital_gap_eV": 4.68, "zero_point_energy_kJ_per_mol": 898.5, "entropy_at_298_K_J_per_mol_K": 684, "strongest_harmonic_infrared_bands_[cm⁻¹,km/mol]": [[1456, 277], [1474, 164], [1513, 201], [1576, 962], [1634, 1238]], "atoms_Å": "Ir 0.000 0.000 0.000; C 2.205 -0.102 -3.630; C 1.519 0.439 -2.413; O 0.974 -0.447 -1.689; C 1.532 1.816 -2.176; C 0.953 2.492 -1.099; C 1.070 3.984 -1.022; O 0.311 1.972 -0.138; H 2.635 0.685 -4.246; H 2.994 -0.790 -3.320; H 1.491 -0.676 -4.222; H 2.046 2.424 -2.905; H 1.653 4.395 -1.843; H 1.532 4.261 -0.073; H 0.070 4.422 -1.035; C -1.508 0.698 3.911; C -0.542 0.398 2.805; O -1.068 0.367 1.652; C 0.805 0.190 3.112; C 1.841 -0.092 2.218; C 3.229 -0.292 2.745; O 1.743 -0.207 0.960; H -1.035 0.675 4.890; H -1.946 1.684 3.745; H -2.324 -0.026 3.884; H 1.075 0.254 4.156; H 3.558 -1.306 2.510; H 3.289 -0.135 3.820; H 3.910 0.394 2.238; C -1.310 -4.040 0.098; C -1.292 -2.571 -0.197; O -0.280 -1.963 0.264; C -2.340 -2.008 -0.929; C -2.483 -0.670 -1.305; C -3.690 -0.254 -2.089; O -1.682 0.277 -1.048; H -0.448 -4.510 -0.380; H -2.221 -4.520 -0.253; H -1.206 -4.195 1.173; H -3.125 -2.681 -1.240; H -4.251 0.486 -1.515; H -3.371 0.229 -3.014; H -4.339 -1.095 -2.324"}}, {"species": "HF", "name": "hydrogen fluoride", "formula": "HF", "smiles": "F", "spin": "singlet"}, {"species": "IrF(acac)2", "name": "bis(acetylacetonato)fluoroiridium", "formula": "C10H14FIrO4", "spin": "singlet", "spins_tried": ["singlet", "triplet", "quintet"], "starts_relaxed": {"by the learned potential": 46, "by DFT, until clearly higher": 5}, "in_PBE0-D3(BJ)": {"bonds_to_the_centre": [{"ligand": "F", "count": 1, "distances_Å": {"Ir–F": 1.919}, "bond_order": 0.54, "relaxed_force_constant_N_per_m": 259, "ligand's_intrinsic_charge_e": -0.61}, {"ligand": "acac", "count": 1, "binds": "by 2 of its 2 possible donor atoms", "distances_Å": {"Ir–O": [1.933, 1.988]}, "sum_of_those_bonds'_orders": 1.13, "ligand's_intrinsic_charge_e": -0.28}, {"ligand": "acac", "count": 1, "binds": "by 2 of its 2 possible donor atoms", "distances_Å": {"Ir–O": [1.997, 2.013]}, "sum_of_those_bonds'_orders": 0.89, "ligand's_intrinsic_charge_e": -0.42}], "angles_degrees": {"F–Ir–O": [88, 89, 112, 167], "O–Ir–O": [81, 87, 95, 97, 176]}, "centre's_charge_e": {"intrinsic": 1.31, "Bader": 1.61}, "dipole_moment_D": 5.83, "highest_filled_level_eV": -5.96, "orbital_gap_eV": 3.93, "zero_point_energy_kJ_per_mol": 603.9, "entropy_at_298_K_J_per_mol_K": 583, "strongest_harmonic_infrared_bands_[cm⁻¹,km/mol]": [[593, 108], [1452, 230], [1571, 674], [1628, 572], [1638, 112]], "atoms_Å": "Ir 0.000 0.000 0.000; F -1.204 -0.507 -1.405; C 4.004 -0.505 -1.038; C 2.645 -0.837 -0.508; O 1.828 0.146 -0.612; C 2.383 -2.096 0.006; C 1.159 -2.569 0.506; C 1.055 -3.980 0.991; O 0.091 -1.901 0.576; H 4.692 -1.340 -0.928; H 3.926 -0.237 -2.093; H 4.398 0.365 -0.510; H 3.208 -2.793 0.006; H 0.355 -4.525 0.353; H 2.016 -4.489 0.984; H 0.645 -3.986 2.001; C -0.029 4.204 -0.565; C 0.211 2.871 0.073; O -0.242 1.891 -0.592; C 0.880 2.809 1.300; C 1.164 1.670 2.054; C 1.844 1.817 3.381; O 0.889 0.469 1.744; H 0.479 4.233 -1.531; H -1.096 4.323 -0.760; H 0.323 5.027 0.053; H 1.192 3.753 1.723; H 2.742 1.197 3.398; H 1.182 1.447 4.166; H 2.110 2.849 3.594"}}, {"species": "Hacac", "name": "acetylacetone (enol)", "formula": "C5H8O2", "smiles": "CC(=O)/C=C(/C)O", "spin": "singlet"}], "run_times": ["search over shapes, conformers and spins, with the learned potential OrbMol-v2, 4 runs (2 to 43 atoms): 10 to 623 s each on 4 vCPUs (AMD EPYC).", "PBE0-D3(BJ) relaxations and vibrations, in the DFT code (43 atoms): 839 s on 32 vCPUs (AMD EPYC).", "single points in four functionals, with PBE0's charges and bond orders, in the DFT code, 2 runs (43 to 45 atoms): 376 to 618 s each on 32 vCPUs (AMD EPYC).", "PBE0-D3(BJ) relaxations and vibrations, in the DFT code, 2 runs (2 to 15 atoms): 4 to 47 s each on 4 vCPUs (AMD EPYC).", "single points in four functionals, with PBE0's charges and bond orders, in the DFT code, 2 runs (2 to 15 atoms): 9 to 66 s each on 4 vCPUs (AMD EPYC).", "PBE0-D3(BJ) relaxations and vibrations, in the DFT code (30 atoms): 1,372 s on 16 vCPUs (AMD EPYC).", "single points in four functionals, with PBE0's charges and bond orders, in the DFT code (30 atoms): 614 s on 16 vCPUs (AMD EPYC).", "PBE0 single points without and with spin–orbit coupling, in the DFT code, 3 runs (30 to 45 atoms): 37 to 58 s each on 16 vCPUs (AMD EPYC).", "PBE0 single points without and with spin–orbit coupling, in the DFT code, 2 runs (2 to 15 atoms): 3 to 7 s each on 4 vCPUs (AMD EPYC).", "search for the saddle point, with the learned potential OrbMol-v2 (45 atoms): 1,874 s on 4 vCPUs (AMD EPYC).", "PBE0-D3(BJ) saddle search and vibrations, in the DFT code (45 atoms): 674 s on 32 vCPUs (AMD EPYC)."]}